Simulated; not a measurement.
{"formula": "YCoGe3", "space_group": "Cmmm", "property": "plasma frequency and Fermi velocity", "method": {"name": "r²SCAN", "program": "The DFT code and BoltzTraP2 26.3.1", "known_error": "In our tests on 28 metals, its plasma frequencies missed the measured ones by 13% in the median and were mostly too high, most of all in the magnets Fe and FeSn, at 1.7 and 2.6 times the measured."}, "notes": ["BoltzTraP2 interpolated the bands from 546 irreducible k-points. The sums over the Fermi surface are at 300 K, without spin–orbit coupling. The plasma frequency is Drude's, unscreened. All electrons are taken to have one mean free path λ, which isn't calculated. Correlations that make electrons heavier are left out."], "caution": "The crystal's structure or ground state is in some doubt; see the notes after the results.", "values": {"plasma_frequency_eV": 3.68, "rms_fermi_velocity_1e5_m_per_s": 4.27, "resistivity_times_mean_free_path_1e-16_ohm_m2": 16.4, "lowest_plasma_frequency_eV": 2.86, "highest_plasma_frequency_eV": 4.04, "resistivity_times_mean_free_path_along_best_axis_1e-16_ohm_m2": 13.7, "resistivity_times_mean_free_path_along_worst_axis_1e-16_ohm_m2": 25.1}, "structure": {"cell": {"a": 4.08, "b": 21.432, "c": 4.088}, "sites": [["Y", "4i", 0, 0.1689, 0], ["Co", "4j", 0, 0.3913, 0.5], ["Ge", "4i", 0, 0.4423, 0], ["Ge", "4j", 0, 0.058, 0.5], ["Ge", "4j", 0, 0.2858, 0.5]], "relaxed_in": "r²SCAN", "starting_structure": "a calculated one from the Alexandria database"}, "ground_state": {"method": "r²SCAN", "program": "dft", "energy_above_hull_meV_per_atom": 0, "magnetic_order": "none"}, "notes_on_the_results": {"notes": ["The plasma frequency is 4.04 eV along a, 4.00 along c and 2.86 along b, with a root mean square of 3.68. On their own k-mesh, these sums have 0.51 states per eV and atom at the Fermi level.", "The resistivity times λ is 13.7 × 10⁻¹⁶ Ω m² along a, 14.2 along c and 25.1 along b, with a harmonic mean of 16.4.", "The remaining notes are on the crystal's structure and ground state.", "Learned potentials relaxed some other structures of this formula and put them higher, and DFT didn't calculate them, so one may still be lower."]}, "run_times": {"this_property": ["r²SCAN single point with band energies, 5 runs (10 atoms, 240 k-points): from 12 s (bands at 96 k-points) to 20 s (bands at 546 k-points) on 16 vCPUs (AMD EPYC), summing to 78 s.", "BoltzTraP2, band interpolation and Boltzmann transport, 3 runs (10 atoms, 5 bands): from 3 s (96 irreducible k-points) to 4 s (546 irreducible k-points) on 4 vCPUs (AMD EPYC), summing to 11 s.", "Together these used 22 vCPU-minutes."]}}